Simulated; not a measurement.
{"material": "amorphous Sc₀.₇Ta₀.₃O₁.₈ on GaN", "family": "amorphous insulators on GaN and silicon carbide", "design": {"channel": "GaN", "host": "Sc", "guest": "Ta", "share": 0.3, "nitrogen": 0}, "what": "one periodic stack of amorphous Sc₀.₇Ta₀.₃O₁.₈ and GaN(0001), with two interfaces", "formula": "Ga120Sc28Ta12H18N120O81", "method": "Quenched from the melt with the learned potential PET-MAD, and partly relaxed in r²SCAN with the channel's inner planes held. The barriers use this stack's line-up, HSE06 edges for the channel, and dielectric-dependent PBE0 edges for the vibrating glass. The channel is two mirrored halves, whose backs are capped with hydrogen and face each other across a gap.", "check_against_measurements": {"summary": "Barriers for holes were compared with 18 photoemission values from three groups, mostly of simple oxides on GaN. A change of insulator within one group's values was 0.63 eV off, against 1.03 eV for predicting no change, but among the metal oxides alone it was hardly better than predicting no change. Barriers for electrons failed the same check (1.6 eV off, no better than no change), and oxynitrides, the interface's own dipole and the other properties are unchecked.", "properties": {"barrier for holes": {"bar": "missed, with an error in a change of 0.63 eV, where 0.5 was allowed and predicting no change gives 1.03", "least_change_taken_as_resolved": "0.65 eV"}}, "failed": {"barrier for electrons": "an error in a change of 1.63 eV, against a bar of 0.50 and 1.60 for predicting no change"}}, "known_limit": "Against 12 measured cases on GaN and SiC, ten of this method's conduction edges were within about 0.8 eV, as often high as low. MgO's was about 3 eV too low, and that of an oxide of Al and Ti 1.5 eV too high. So a change in the barrier for electrons between insulators was no better than predicting none.", "caveats": ["By our own rule, a cell is partly crystallised if its cations' strongest Bragg peak is over half a perfect crystal's. Glassy ones have 0.15 to 0.4 of it, and some lie between.", "The hybrid's gaps of these glasses can miss those of real films by about 2 eV either way. Silica's is 9.9 eV against a measured 8.9 (Afanas'ev and Stesmans, 2000), and MgO's barriers on GaN are 2.3 eV for holes and 0.1 for electrons, against a measured 1.2 and 2.8 (Supardan and colleagues, 2019)."], "quench_ps": 13.8, "partly_crystallised": false, "strongest_bragg_peak_of_the_cations": 0.309, "barriers_ev": {"electrons": 1.702, "holes": 0.99}, "r2scan_gap_at_one_k_point_ev": 2.298, "largest_force_left_ev_angstrom": 0.077, "structure_from_learned_potential": {"lattice_angstrom": [[9.567, 5.524, 0.0], [-9.567, 5.524, 0.0], [0.0, 0.0, 46.575]], "sites_fractional": [["Ga", 0.9993, 0.4995, 0.6008], ["Ga", 0.1637, 0.8323, 0.6023], ["Ga", 0.9966, 0.9996, 0.6018], ["Ga", 0.1654, 0.3326, 0.5997], ["Ga", 0.3314, 0.6665, 0.6022], ["Ga", 0.3294, 0.169, 0.6012], ["Ga", 0.4981, 0.5019, 0.6019], ["Ga", 0.6682, 0.8396, 0.6043], ["Ga", 0.4967, 0.0055, 0.6039], ["Ga", 0.6615, 0.3342, 0.602], ["Ga", 0.8326, 0.6687, 0.6022], ["Ga", 0.833, 0.1697, 0.6045], ["N", 0.1666, 0.6676, 0.5881], ["N", 0.3294, 0.0, 0.5891], ["N", 0.1621, 0.1639, 0.5873], ["N", 0.3337, 0.5015, 0.5878], ["N", 0.4996, 0.8376, 0.5903], ["N", 0.4966, 0.3358, 0.5879], ["N", 0.6667, 0.6715, 0.5895], ["N", 0.8313, 0.0024, 0.589], ["N", 0.665, 0.1695, 0.5892], ["N", 0.831, 0.5007, 0.5891], ["N", 0.9976, 0.8331, 0.5886], ["N", 0.9968, 0.3326, 0.5881], ["Ga", 0.1671, 0.6669, 0.5464], ["Ga", 0.3334, 0.9998, 0.5469], ["Ga", 0.166, 0.1658, 0.546], ["Ga", 0.3338, 0.5006, 0.5462], ["Ga", 0.5004, 0.8343, 0.5476], ["Ga", 0.4996, 0.3337, 0.5463], ["Ga", 0.6668, 0.6679, 0.5471], ["Ga", 0.8329, 0.0005, 0.5471], ["Ga", 0.6666, 0.1667, 0.5472], ["Ga", 0.8328, 0.5001, 0.5467], ["Ga", 0.9999, 0.8334, 0.5466], ["Ga", 0.9988, 0.3324, 0.5465], ["N", 0.0, 0.5, 0.5329], ["N", 0.1667, 0.8333, 0.5329], ["N", 0.0, 0.0, 0.5329], ["N", 0.1667, 0.3333, 0.5329], ["N", 0.3333, 0.6667, 0.5329], ["N", 0.3333, 0.1667, 0.5329], ["N", 0.5, 0.5, 0.5329], ["N", 0.6667, 0.8333, 0.5329], ["N", 0.5, 0.0, 0.5329], ["N", 0.6667, 0.3333, 0.5329], ["N", 0.8333, 0.6667, 0.5329], ["N", 0.8333, 0.1667, 0.5329], ["Ga", 0.0, 0.5, 0.4909], ["Ga", 0.1667, 0.8333, 0.4909], ["Ga", 0.0, 0.0, 0.4909], ["Ga", 0.1667, 0.3333, 0.4909], ["Ga", 0.3333, 0.6667, 0.4909], ["Ga", 0.3333, 0.1667, 0.4909], ["Ga", 0.5, 0.5, 0.4909], ["Ga", 0.6667, 0.8333, 0.4909], ["Ga", 0.5, 0.0, 0.4909], ["Ga", 0.6667, 0.3333, 0.4909], ["Ga", 0.8333, 0.6667, 0.4909], ["Ga", 0.8333, 0.1667, 0.4909], ["N", 0.1667, 0.6667, 0.4771], ["N", 0.3333, 1.0, 0.4771], ["N", 0.1667, 0.1667, 0.4771], ["N", 0.3333, 0.5, 0.4771], ["N", 0.5, 0.8333, 0.4771], ["N", 0.5, 0.3333, 0.4771], ["N", 0.6667, 0.6667, 0.4771], ["N", 0.8333, 1.0, 0.4771], ["N", 0.6667, 0.1667, 0.4771], ["N", 0.8333, 0.5, 0.4771], ["N", 0.0, 0.8333, 0.4771], ["N", 1.0, 0.3333, 0.4771], ["Ga", 0.1667, 0.6667, 0.4351], ["Ga", 0.3333, 1.0, 0.4351], ["Ga", 0.1667, 0.1667, 0.4351], ["Ga", 0.3333, 0.5, 0.4351], ["Ga", 0.5, 0.8333, 0.4351], ["Ga", 0.5, 0.3333, 0.4351], ["Ga", 0.6667, 0.6667, 0.4351], ["Ga", 0.8333, 1.0, 0.4351], ["Ga", 0.6667, 0.1667, 0.4351], ["Ga", 0.8333, 0.5, 0.4351], ["Ga", 0.0, 0.8333, 0.4351], ["Ga", 1.0, 0.3333, 0.4351], ["N", 0.0, 0.5, 0.4214], ["N", 0.1667, 0.8333, 0.4214], ["N", 0.0, 0.0, 0.4214], ["N", 0.1667, 0.3333, 0.4214], ["N", 0.3333, 0.6667, 0.4214], ["N", 0.3333, 0.1667, 0.4214], ["N", 0.5, 0.5, 0.4214], ["N", 0.6667, 0.8333, 0.4214], ["N", 0.5, 0.0, 0.4214], ["N", 0.6667, 0.3333, 0.4214], ["N", 0.8333, 0.6667, 0.4214], ["N", 0.8333, 0.1667, 0.4214], ["Ga", 0.0, 0.5, 0.3794], ["Ga", 0.1667, 0.8333, 0.3794], ["Ga", 0.0, 0.0, 0.3794], ["Ga", 0.1667, 0.3333, 0.3794], ["Ga", 0.3333, 0.6667, 0.3794], ["Ga", 0.3333, 0.1667, 0.3794], ["Ga", 0.5, 0.5, 0.3794], ["Ga", 0.6667, 0.8333, 0.3794], ["Ga", 0.5, 0.0, 0.3794], ["Ga", 0.6667, 0.3333, 0.3794], ["Ga", 0.8333, 0.6667, 0.3794], ["Ga", 0.8333, 0.1667, 0.3794], ["N", 0.1667, 0.6667, 0.3656], ["N", 0.3333, 1.0, 0.3656], ["N", 0.1667, 0.1667, 0.3656], ["N", 0.3333, 0.5, 0.3656], ["N", 0.5, 0.8333, 0.3656], ["N", 0.5, 0.3333, 0.3656], ["N", 0.6667, 0.6667, 0.3656], ["N", 0.8333, 1.0, 0.3656], ["N", 0.6667, 0.1667, 0.3656], ["N", 0.8333, 0.5, 0.3656], ["N", 0.0, 0.8333, 0.3656], ["N", 1.0, 0.3333, 0.3656], ["H", 0.3333, 1.0, 0.3437], ["H", 0.1667, 0.1667, 0.3437], ["H", 0.3333, 0.5, 0.3437], ["H", 0.5, 0.8333, 0.3437], ["H", 0.6667, 0.6667, 0.3437], ["H", 0.6667, 0.1667, 0.3437], ["H", 0.8333, 0.5, 0.3437], ["H", 0.0, 0.8333, 0.3437], ["H", 1.0, 0.3333, 0.3437], ["Ga", 0.0041, 0.4995, 1.0], ["Ga", 0.1706, 0.8335, 0.0017], ["Ga", 0.0049, 0.9982, 0.0017], ["Ga", 0.1713, 0.3321, 0.0017], ["Ga", 0.3333, 0.6633, 0.0001], ["Ga", 0.3389, 0.1696, 0.0007], ["Ga", 0.5054, 0.501, 0.9999], ["Ga", 0.6695, 0.8317, 0.0021], ["Ga", 0.5048, 0.0001, 0.0012], ["Ga", 0.6694, 0.3316, 0.9951], ["Ga", 0.8388, 0.6659, 0.9997], ["Ga", 0.8383, 0.1644, 0.0023], ["N", 0.1693, 0.6659, 0.0143], ["N", 0.3389, 0.002, 0.0138], ["N", 0.1709, 0.1663, 0.0149], ["N", 0.3376, 0.4985, 0.0141], ["N", 0.4997, 0.8305, 0.0141], ["N", 0.5077, 0.3352, 0.0129], ["N", 0.6715, 0.6656, 0.0138], ["N", 0.8371, 0.9968, 0.0151], ["N", 0.6722, 0.1698, 0.0131], ["N", 0.8343, 0.4949, 0.0124], ["N", 0.0022, 0.8316, 0.0146], ["N", 0.0041, 0.3335, 0.014], ["Ga", 0.167, 0.6663, 0.056], ["Ga", 0.3342, 0.0005, 0.0559], ["Ga", 0.1675, 0.1667, 0.0563], ["Ga", 0.3344, 0.5001, 0.0559], ["Ga", 0.4994, 0.8327, 0.0559], ["Ga", 0.5021, 0.3339, 0.0551], ["Ga", 0.6675, 0.6662, 0.0558], ["Ga", 0.8339, 0.9993, 0.0565], ["Ga", 0.6674, 0.1686, 0.0553], ["Ga", 0.8326, 0.4983, 0.0547], ["Ga", 0.9996, 0.8328, 0.0561], ["Ga", 0.0007, 0.334, 0.056], ["N", 0.0, 0.5, 0.0695], ["N", 0.1667, 0.8333, 0.0695], ["N", 0.0, 0.0, 0.0695], ["N", 0.1667, 0.3333, 0.0695], ["N", 0.3333, 0.6667, 0.0695], ["N", 0.3333, 0.1667, 0.0695], ["N", 0.5, 0.5, 0.0695], ["N", 0.6667, 0.8333, 0.0695], ["N", 0.5, 0.0, 0.0695], ["N", 0.6667, 0.3333, 0.0695], ["N", 0.8333, 0.6667, 0.0695], ["N", 0.8333, 0.1667, 0.0695], ["Ga", 0.0, 0.5, 0.1115], ["Ga", 0.1667, 0.8333, 0.1115], ["Ga", 0.0, 0.0, 0.1115], ["Ga", 0.1667, 0.3333, 0.1115], ["Ga", 0.3333, 0.6667, 0.1115], ["Ga", 0.3333, 0.1667, 0.1115], ["Ga", 0.5, 0.5, 0.1115], ["Ga", 0.6667, 0.8333, 0.1115], ["Ga", 0.5, 0.0, 0.1115], ["Ga", 0.6667, 0.3333, 0.1115], ["Ga", 0.8333, 0.6667, 0.1115], ["Ga", 0.8333, 0.1667, 0.1115], ["N", 0.1667, 0.6667, 0.1253], ["N", 0.3333, 1.0, 0.1253], ["N", 0.1667, 0.1667, 0.1253], ["N", 0.3333, 0.5, 0.1253], ["N", 0.5, 0.8333, 0.1253], ["N", 0.5, 0.3333, 0.1253], ["N", 0.6667, 0.6667, 0.1253], ["N", 0.8333, 1.0, 0.1253], ["N", 0.6667, 0.1667, 0.1253], ["N", 0.8333, 0.5, 0.1253], ["N", 0.0, 0.8333, 0.1253], ["N", 1.0, 0.3333, 0.1253], ["Ga", 0.1667, 0.6667, 0.1673], ["Ga", 0.3333, 1.0, 0.1673], ["Ga", 0.1667, 0.1667, 0.1673], ["Ga", 0.3333, 0.5, 0.1673], ["Ga", 0.5, 0.8333, 0.1673], ["Ga", 0.5, 0.3333, 0.1673], ["Ga", 0.6667, 0.6667, 0.1673], ["Ga", 0.8333, 1.0, 0.1673], ["Ga", 0.6667, 0.1667, 0.1673], ["Ga", 0.8333, 0.5, 0.1673], ["Ga", 0.0, 0.8333, 0.1673], ["Ga", 1.0, 0.3333, 0.1673], ["N", 0.0, 0.5, 0.181], ["N", 0.1667, 0.8333, 0.181], ["N", 0.0, 0.0, 0.181], ["N", 0.1667, 0.3333, 0.181], ["N", 0.3333, 0.6667, 0.181], ["N", 0.3333, 0.1667, 0.181], ["N", 0.5, 0.5, 0.181], ["N", 0.6667, 0.8333, 0.181], ["N", 0.5, 0.0, 0.181], ["N", 0.6667, 0.3333, 0.181], ["N", 0.8333, 0.6667, 0.181], ["N", 0.8333, 0.1667, 0.181], ["Ga", 0.0, 0.5, 0.2231], ["Ga", 0.1667, 0.8333, 0.2231], ["Ga", 0.0, 0.0, 0.2231], ["Ga", 0.1667, 0.3333, 0.2231], ["Ga", 0.3333, 0.6667, 0.2231], ["Ga", 0.3333, 0.1667, 0.2231], ["Ga", 0.5, 0.5, 0.2231], ["Ga", 0.6667, 0.8333, 0.2231], ["Ga", 0.5, 0.0, 0.2231], ["Ga", 0.6667, 0.3333, 0.2231], ["Ga", 0.8333, 0.6667, 0.2231], ["Ga", 0.8333, 0.1667, 0.2231], ["N", 0.1667, 0.6667, 0.2368], ["N", 0.3333, 1.0, 0.2368], ["N", 0.1667, 0.1667, 0.2368], ["N", 0.3333, 0.5, 0.2368], ["N", 0.5, 0.8333, 0.2368], ["N", 0.5, 0.3333, 0.2368], ["N", 0.6667, 0.6667, 0.2368], ["N", 0.8333, 1.0, 0.2368], ["N", 0.6667, 0.1667, 0.2368], ["N", 0.8333, 0.5, 0.2368], ["N", 0.0, 0.8333, 0.2368], ["N", 1.0, 0.3333, 0.2368], ["H", 0.3333, 1.0, 0.2587], ["H", 0.1667, 0.1667, 0.2587], ["H", 0.3333, 0.5, 0.2587], ["H", 0.5, 0.8333, 0.2587], ["H", 0.6667, 0.6667, 0.2587], ["H", 0.6667, 0.1667, 0.2587], ["H", 0.8333, 0.5, 0.2587], ["H", 0.0, 0.8333, 0.2587], ["H", 1.0, 0.3333, 0.2587], ["O", 0.6278, 0.1765, 0.6926], ["Ta", 0.6572, 0.5047, 0.6658], ["O", 0.9278, 0.9909, 0.7969], ["O", 0.7012, 0.0452, 0.8116], ["O", 0.1178, 0.612, 0.6893], ["O", 0.1049, 0.2659, 0.801], ["O", 0.9942, 0.136, 0.8603], ["O", 0.3303, 0.6409, 0.6414], ["O", 0.8937, 0.3188, 0.7192], ["O", 0.0259, 0.3145, 0.9164], ["O", 0.2092, 0.5305, 0.7438], ["O", 0.4697, 0.0534, 0.7937], ["O", 0.6774, 0.3148, 0.8077], ["Sc", 0.3549, 0.3404, 0.9358], ["O", 0.3393, 0.5598, 0.6934], ["Ta", 0.0102, 0.1517, 0.9387], ["O", 0.6624, 0.3328, 0.9544], ["O", 0.6258, 0.3481, 0.6411], ["Sc", 0.9598, 0.1721, 0.7134], ["O", 0.2794, 0.106, 0.6929], ["O", 0.715, 0.1598, 0.9184], ["Ta", 0.1699, 0.5016, 0.9336], ["O", 0.1806, 0.8277, 0.8025], ["O", 0.4978, 0.0337, 0.6435], ["Sc", 0.857, 0.872, 0.6721], ["Sc", 0.7775, 0.4813, 0.778], ["Sc", 0.4653, 0.175, 0.6668], ["O", 0.5447, 0.8502, 0.914], ["O", 0.0118, 0.5071, 0.6407], ["O", 0.6589, 0.6772, 0.9109], ["O", 0.4079, 0.9243, 0.8454], ["Sc", 0.0246, 0.6785, 0.9369], ["Sc", 0.5706, 0.8895, 0.836], ["O", 0.4438, 0.5087, 0.7503], ["Sc", 0.916, 0.1638, 0.8219], ["O", 0.127, 0.304, 0.6916], ["O", 0.7688, 0.9963, 0.6995], ["Ta", 0.7428, 0.3441, 0.7139], ["O", 0.884, 0.5708, 0.8386], ["Sc", 0.1539, 0.1634, 0.6625], ["O", 0.5421, 0.0152, 0.962], ["Sc", 0.09, 0.0415, 0.875], ["O", 0.501, 0.8396, 0.6934], ["Sc", 0.7406, 0.8403, 0.8816], ["O", 0.7016, 0.9979, 0.8687], ["O", 0.7138, 0.6207, 0.782], ["Ta", 0.3115, 0.9899, 0.818], ["Sc", 0.0877, 0.6331, 0.8183], ["O", 0.0379, 0.0217, 0.9621], ["Sc", 0.2942, 0.7101, 0.7145], ["O", 0.7648, 0.5167, 0.7348], ["Sc", 0.3787, 0.6284, 0.776], ["O", 0.6673, 0.6645, 0.6902], ["O", 0.2097, 0.5583, 0.8022], ["Sc", 0.7594, 0.3712, 0.8464], ["O", 0.6793, 0.7799, 0.8417], ["O", 0.6722, 0.8504, 0.6455], ["O", 0.8529, 0.6564, 0.9607], ["O", 0.1402, 0.7207, 0.8589], ["Sc", 0.2731, 0.4133, 0.7245], ["O", 0.6557, 0.8349, 0.9626], ["O", 0.4366, 0.7841, 0.7467], ["O", 0.2385, 0.8581, 0.7196], ["Ta", 0.0074, 0.6517, 0.6649], ["Sc", 0.0629, 0.4132, 0.7748], ["O", 0.5523, 0.3703, 0.6939], ["Sc", 0.5029, 0.6686, 0.9349], ["O", 0.3218, 0.1789, 0.6405], ["O", 0.247, 0.1123, 0.801], ["O", 0.5125, 0.5099, 0.9598], ["O", 0.1654, 0.3257, 0.6388], ["O", 0.8846, 0.296, 0.8488], ["Sc", 0.6458, 0.6036, 0.7381], ["O", 0.1059, 0.9922, 0.7495], ["O", 0.342, 0.1824, 0.9611], ["Ta", 0.1011, 0.1138, 0.7804], ["O", 0.6433, 0.2743, 0.8809], ["Sc", 0.6999, 0.5421, 0.9317], ["O", 0.9232, 0.8562, 0.8715], ["O", 0.5178, 0.361, 0.9141], ["O", 0.035, 0.5139, 0.9604], ["O", 0.8227, 0.4931, 0.6826], ["Ta", 0.6179, 0.8952, 0.7291], ["Sc", 0.498, 0.6828, 0.6657], ["Ta", 0.669, 0.161, 0.7843], ["O", 0.167, 0.84, 0.9626], ["O", 0.7044, 0.8074, 0.7471], ["O", 0.3973, 0.0541, 0.9135], ["Sc", 0.6592, 0.0338, 0.6652], ["O", 0.9942, 0.9952, 0.6417], ["Sc", 0.211, 0.0056, 0.9385], ["O", 0.9722, 0.5321, 0.783], ["Ta", 0.665, 0.9885, 0.9392], ["O", 0.2416, 0.0179, 0.8556], ["O", 0.1633, 0.1509, 0.915], ["Ta", 0.1397, 0.9484, 0.7125], ["Ta", 0.572, 0.2201, 0.9177], ["O", 0.165, 0.3217, 0.9611], ["O", 0.5331, 0.7636, 0.7995], ["O", 0.5255, 0.5312, 0.6423], ["Sc", 0.2808, 0.8799, 0.8813], ["O", 0.8332, 0.6611, 0.6437], ["O", 0.8554, 0.0198, 0.9153], ["Sc", 0.9587, 0.6968, 0.8732], ["O", 0.8717, 0.2535, 0.7853], ["O", 0.8671, 0.5762, 0.9074], ["Sc", 0.1671, 0.4755, 0.6633], ["O", 0.3234, 0.6317, 0.9609], ["O", 0.8176, 0.1602, 0.6434], ["Sc", 0.855, 0.1772, 0.8835], ["O", 0.8558, 0.1324, 0.9635], ["O", 0.1137, 0.8591, 0.9068], ["O", 0.1711, 0.6424, 0.9131], ["O", 0.6682, 0.0512, 0.7505], ["O", 0.3281, 0.495, 0.9169], ["O", 0.1013, 0.2338, 0.7472], ["O", 0.988, 0.7905, 0.6911], ["Sc", 0.7248, 0.7886, 0.7991], ["O", 0.1322, 0.7969, 0.6413], ["O", 0.6696, 0.2834, 0.7529], ["O", 0.0131, 0.0293, 0.6964]]}, "structure_after_r2scan": {"lattice_angstrom": [[9.567, 5.524, 0.0], [-9.567, 5.524, 0.0], [0.0, 0.0, 46.575]], "sites_fractional": [["Ga", 0.9985, 0.4998, 0.6009], ["Ga", 0.1628, 0.832, 0.6022], ["Ga", 0.9957, 0.9998, 0.6019], ["Ga", 0.165, 0.3331, 0.5998], ["Ga", 0.3309, 0.6665, 0.6021], ["Ga", 0.3285, 0.1692, 0.6013], ["Ga", 0.4976, 0.5023, 0.602], ["Ga", 0.6673, 0.8398, 0.6043], ["Ga", 0.4958, 0.0058, 0.6038], ["Ga", 0.6606, 0.3344, 0.6023], ["Ga", 0.8317, 0.6686, 0.6022], ["Ga", 0.8318, 0.1696, 0.6041], ["N", 0.1659, 0.6675, 0.588], ["N", 0.3285, 0.0001, 0.5891], ["N", 0.1613, 0.1643, 0.5874], ["N", 0.3334, 0.5016, 0.5877], ["N", 0.4989, 0.838, 0.5903], ["N", 0.496, 0.3361, 0.5879], ["N", 0.6661, 0.6717, 0.5894], ["N", 0.8305, 0.0023, 0.5889], ["N", 0.664, 0.17, 0.5891], ["N", 0.8301, 0.5006, 0.5891], ["N", 0.9969, 0.8333, 0.5885], ["N", 0.9966, 0.3332, 0.5881], ["Ga", 0.167, 0.667, 0.5465], ["Ga", 0.333, 0.9998, 0.547], ["Ga", 0.1659, 0.1659, 0.5462], ["Ga", 0.3338, 0.5004, 0.5463], ["Ga", 0.5004, 0.8345, 0.5476], ["Ga", 0.4995, 0.3339, 0.5465], ["Ga", 0.6668, 0.668, 0.5471], ["Ga", 0.8327, 0.0004, 0.5472], ["Ga", 0.6666, 0.167, 0.5473], ["Ga", 0.8326, 0.4999, 0.5468], ["Ga", 0.9997, 0.8335, 0.5467], ["Ga", 0.9988, 0.3326, 0.5465], ["N", 0.0, 0.5, 0.5329], ["N", 0.1667, 0.8333, 0.5329], ["N", 0.0, 0.0, 0.5329], ["N", 0.1667, 0.3333, 0.5329], ["N", 0.3333, 0.6667, 0.5329], ["N", 0.3333, 0.1667, 0.5329], ["N", 0.5, 0.5, 0.5329], ["N", 0.6667, 0.8333, 0.5329], ["N", 0.5, 0.0, 0.5329], ["N", 0.6667, 0.3333, 0.5329], ["N", 0.8333, 0.6667, 0.5329], ["N", 0.8333, 0.1667, 0.5329], ["Ga", 0.0, 0.5, 0.4909], ["Ga", 0.1667, 0.8333, 0.4909], ["Ga", 0.0, 0.0, 0.4909], ["Ga", 0.1667, 0.3333, 0.4909], ["Ga", 0.3333, 0.6667, 0.4909], ["Ga", 0.3333, 0.1667, 0.4909], ["Ga", 0.5, 0.5, 0.4909], ["Ga", 0.6667, 0.8333, 0.4909], ["Ga", 0.5, 0.0, 0.4909], ["Ga", 0.6667, 0.3333, 0.4909], ["Ga", 0.8333, 0.6667, 0.4909], ["Ga", 0.8333, 0.1667, 0.4909], ["N", 0.1667, 0.6667, 0.4771], ["N", 0.3333, 1.0, 0.4771], ["N", 0.1667, 0.1667, 0.4771], ["N", 0.3333, 0.5, 0.4771], ["N", 0.5, 0.8333, 0.4771], ["N", 0.5, 0.3333, 0.4771], ["N", 0.6667, 0.6667, 0.4771], ["N", 0.8333, 1.0, 0.4771], ["N", 0.6667, 0.1667, 0.4771], ["N", 0.8333, 0.5, 0.4771], ["N", 0.0, 0.8333, 0.4771], ["N", 1.0, 0.3333, 0.4771], ["Ga", 0.1667, 0.6667, 0.4351], ["Ga", 0.3333, 1.0, 0.4351], ["Ga", 0.1667, 0.1667, 0.4351], ["Ga", 0.3333, 0.5, 0.4351], ["Ga", 0.5, 0.8333, 0.4351], ["Ga", 0.5, 0.3333, 0.4351], ["Ga", 0.6667, 0.6667, 0.4351], ["Ga", 0.8333, 1.0, 0.4351], ["Ga", 0.6667, 0.1667, 0.4351], ["Ga", 0.8333, 0.5, 0.4351], ["Ga", 0.0, 0.8333, 0.4351], ["Ga", 1.0, 0.3333, 0.4351], ["N", 0.0, 0.5, 0.4214], ["N", 0.1667, 0.8333, 0.4214], ["N", 0.0, 0.0, 0.4214], ["N", 0.1667, 0.3333, 0.4214], ["N", 0.3333, 0.6667, 0.4214], ["N", 0.3333, 0.1667, 0.4214], ["N", 0.5, 0.5, 0.4214], ["N", 0.6667, 0.8333, 0.4214], ["N", 0.5, 0.0, 0.4214], ["N", 0.6667, 0.3333, 0.4214], ["N", 0.8333, 0.6667, 0.4214], ["N", 0.8333, 0.1667, 0.4214], ["Ga", 0.0, 0.5, 0.3794], ["Ga", 0.1667, 0.8333, 0.3794], ["Ga", 0.0, 0.0, 0.3794], ["Ga", 0.1667, 0.3333, 0.3794], ["Ga", 0.3333, 0.6667, 0.3794], ["Ga", 0.3333, 0.1667, 0.3794], ["Ga", 0.5, 0.5, 0.3794], ["Ga", 0.6667, 0.8333, 0.3794], ["Ga", 0.5, 0.0, 0.3794], ["Ga", 0.6667, 0.3333, 0.3794], ["Ga", 0.8333, 0.6667, 0.3794], ["Ga", 0.8333, 0.1667, 0.3794], ["N", 0.1667, 0.6667, 0.3656], ["N", 0.3333, 1.0, 0.3656], ["N", 0.1667, 0.1667, 0.3656], ["N", 0.3333, 0.5, 0.3656], ["N", 0.5, 0.8333, 0.3656], ["N", 0.5, 0.3333, 0.3656], ["N", 0.6667, 0.6667, 0.3656], ["N", 0.8333, 1.0, 0.3656], ["N", 0.6667, 0.1667, 0.3656], ["N", 0.8333, 0.5, 0.3656], ["N", 0.0, 0.8333, 0.3656], ["N", 1.0, 0.3333, 0.3656], ["H", 0.3333, 1.0, 0.3437], ["H", 0.1667, 0.1667, 0.3437], ["H", 0.3333, 0.5, 0.3437], ["H", 0.5, 0.8333, 0.3437], ["H", 0.6667, 0.6667, 0.3437], ["H", 0.6667, 0.1667, 0.3437], ["H", 0.8333, 0.5, 0.3437], ["H", 0.0, 0.8333, 0.3437], ["H", 1.0, 0.3333, 0.3437], ["Ga", 0.0029, 0.4992, 0.9998], ["Ga", 0.1691, 0.8327, 0.0013], ["Ga", 0.0039, 0.998, 0.0015], ["Ga", 0.1699, 0.3314, 0.0016], ["Ga", 0.3324, 0.6629, 0.9999], ["Ga", 0.3377, 0.169, 0.0004], ["Ga", 0.5043, 0.5005, 0.9996], ["Ga", 0.6683, 0.8312, 0.0019], ["Ga", 0.5032, 0.9992, 0.0007], ["Ga", 0.6681, 0.3312, 0.9951], ["Ga", 0.8375, 0.6652, 0.9994], ["Ga", 0.8369, 0.1638, 0.0021], ["N", 0.1685, 0.6655, 0.0141], ["N", 0.3376, 0.0013, 0.0136], ["N", 0.17, 0.1659, 0.0148], ["N", 0.3366, 0.4983, 0.014], ["N", 0.4989, 0.8302, 0.014], ["N", 0.5065, 0.3346, 0.0129], ["N", 0.6706, 0.6653, 0.0136], ["N", 0.8361, 0.9965, 0.015], ["N", 0.6707, 0.1689, 0.0129], ["N", 0.8333, 0.4946, 0.0124], ["N", 0.0012, 0.8313, 0.0144], ["N", 0.003, 0.333, 0.0139], ["Ga", 0.167, 0.6664, 0.0558], ["Ga", 0.334, 0.0004, 0.0557], ["Ga", 0.1674, 0.1667, 0.0562], ["Ga", 0.3343, 0.5, 0.0557], ["Ga", 0.4993, 0.8328, 0.0558], ["Ga", 0.5018, 0.3339, 0.055], ["Ga", 0.6674, 0.6661, 0.0556], ["Ga", 0.8338, 0.9993, 0.0564], ["Ga", 0.6671, 0.1683, 0.0552], ["Ga", 0.8325, 0.4984, 0.0547], ["Ga", 0.9995, 0.8326, 0.056], ["Ga", 0.0006, 0.3339, 0.0559], ["N", 0.0, 0.5, 0.0695], ["N", 0.1667, 0.8333, 0.0695], ["N", 0.0, 0.0, 0.0695], ["N", 0.1667, 0.3333, 0.0695], ["N", 0.3333, 0.6667, 0.0695], ["N", 0.3333, 0.1667, 0.0695], ["N", 0.5, 0.5, 0.0695], ["N", 0.6667, 0.8333, 0.0695], ["N", 0.5, 0.0, 0.0695], ["N", 0.6667, 0.3333, 0.0695], ["N", 0.8333, 0.6667, 0.0695], ["N", 0.8333, 0.1667, 0.0695], ["Ga", 0.0, 0.5, 0.1115], ["Ga", 0.1667, 0.8333, 0.1115], ["Ga", 0.0, 0.0, 0.1115], ["Ga", 0.1667, 0.3333, 0.1115], ["Ga", 0.3333, 0.6667, 0.1115], ["Ga", 0.3333, 0.1667, 0.1115], ["Ga", 0.5, 0.5, 0.1115], ["Ga", 0.6667, 0.8333, 0.1115], ["Ga", 0.5, 0.0, 0.1115], ["Ga", 0.6667, 0.3333, 0.1115], ["Ga", 0.8333, 0.6667, 0.1115], ["Ga", 0.8333, 0.1667, 0.1115], ["N", 0.1667, 0.6667, 0.1253], ["N", 0.3333, 1.0, 0.1253], ["N", 0.1667, 0.1667, 0.1253], ["N", 0.3333, 0.5, 0.1253], ["N", 0.5, 0.8333, 0.1253], ["N", 0.5, 0.3333, 0.1253], ["N", 0.6667, 0.6667, 0.1253], ["N", 0.8333, 1.0, 0.1253], ["N", 0.6667, 0.1667, 0.1253], ["N", 0.8333, 0.5, 0.1253], ["N", 0.0, 0.8333, 0.1253], ["N", 1.0, 0.3333, 0.1253], ["Ga", 0.1667, 0.6667, 0.1673], ["Ga", 0.3333, 1.0, 0.1673], ["Ga", 0.1667, 0.1667, 0.1673], ["Ga", 0.3333, 0.5, 0.1673], ["Ga", 0.5, 0.8333, 0.1673], ["Ga", 0.5, 0.3333, 0.1673], ["Ga", 0.6667, 0.6667, 0.1673], ["Ga", 0.8333, 1.0, 0.1673], ["Ga", 0.6667, 0.1667, 0.1673], ["Ga", 0.8333, 0.5, 0.1673], ["Ga", 0.0, 0.8333, 0.1673], ["Ga", 1.0, 0.3333, 0.1673], ["N", 0.0, 0.5, 0.181], ["N", 0.1667, 0.8333, 0.181], ["N", 0.0, 0.0, 0.181], ["N", 0.1667, 0.3333, 0.181], ["N", 0.3333, 0.6667, 0.181], ["N", 0.3333, 0.1667, 0.181], ["N", 0.5, 0.5, 0.181], ["N", 0.6667, 0.8333, 0.181], ["N", 0.5, 0.0, 0.181], ["N", 0.6667, 0.3333, 0.181], ["N", 0.8333, 0.6667, 0.181], ["N", 0.8333, 0.1667, 0.181], ["Ga", 0.0, 0.5, 0.2231], ["Ga", 0.1667, 0.8333, 0.2231], ["Ga", 0.0, 0.0, 0.2231], ["Ga", 0.1667, 0.3333, 0.2231], ["Ga", 0.3333, 0.6667, 0.2231], ["Ga", 0.3333, 0.1667, 0.2231], ["Ga", 0.5, 0.5, 0.2231], ["Ga", 0.6667, 0.8333, 0.2231], ["Ga", 0.5, 0.0, 0.2231], ["Ga", 0.6667, 0.3333, 0.2231], ["Ga", 0.8333, 0.6667, 0.2231], ["Ga", 0.8333, 0.1667, 0.2231], ["N", 0.1667, 0.6667, 0.2368], ["N", 0.3333, 1.0, 0.2368], ["N", 0.1667, 0.1667, 0.2368], ["N", 0.3333, 0.5, 0.2368], ["N", 0.5, 0.8333, 0.2368], ["N", 0.5, 0.3333, 0.2368], ["N", 0.6667, 0.6667, 0.2368], ["N", 0.8333, 1.0, 0.2368], ["N", 0.6667, 0.1667, 0.2368], ["N", 0.8333, 0.5, 0.2368], ["N", 0.0, 0.8333, 0.2368], ["N", 1.0, 0.3333, 0.2368], ["H", 0.3333, 1.0, 0.2587], ["H", 0.1667, 0.1667, 0.2587], ["H", 0.3333, 0.5, 0.2587], ["H", 0.5, 0.8333, 0.2587], ["H", 0.6667, 0.6667, 0.2587], ["H", 0.6667, 0.1667, 0.2587], ["H", 0.8333, 0.5, 0.2587], ["H", 0.0, 0.8333, 0.2587], ["H", 1.0, 0.3333, 0.2587], ["O", 0.6268, 0.1785, 0.6925], ["Ta", 0.6565, 0.5068, 0.6661], ["O", 0.9202, 0.9907, 0.7969], ["O", 0.6942, 0.0421, 0.8105], ["O", 0.1173, 0.614, 0.6889], ["O", 0.0952, 0.2664, 0.801], ["O", 0.9912, 0.143, 0.8602], ["O", 0.3293, 0.6409, 0.6411], ["O", 0.8896, 0.322, 0.7199], ["O", 0.0228, 0.3153, 0.9165], ["O", 0.2036, 0.5326, 0.7436], ["O", 0.4618, 0.0532, 0.7939], ["O", 0.6693, 0.3143, 0.8079], ["Sc", 0.3503, 0.3388, 0.9356], ["O", 0.3358, 0.5602, 0.6934], ["Ta", 0.0074, 0.1522, 0.9385], ["O", 0.6572, 0.3297, 0.9545], ["O", 0.6244, 0.3494, 0.6411], ["Sc", 0.9557, 0.174, 0.7138], ["O", 0.2763, 0.108, 0.693], ["O", 0.709, 0.157, 0.9184], ["Ta", 0.1673, 0.5018, 0.9335], ["O", 0.1711, 0.8295, 0.8023], ["O", 0.4964, 0.0353, 0.6432], ["Sc", 0.8545, 0.8754, 0.6725], ["Sc", 0.7689, 0.4817, 0.7786], ["Sc", 0.4629, 0.176, 0.667], ["O", 0.5513, 0.8501, 0.9129], ["O", 0.0092, 0.5075, 0.6406], ["O", 0.6532, 0.6714, 0.9104], ["O", 0.3975, 0.9204, 0.8453], ["Sc", 0.0193, 0.6765, 0.9365], ["Sc", 0.5631, 0.8904, 0.8358], ["O", 0.4382, 0.512, 0.7499], ["Sc", 0.9065, 0.1647, 0.8219], ["O", 0.1213, 0.3056, 0.6915], ["O", 0.7661, 0.9979, 0.6993], ["Ta", 0.7377, 0.3458, 0.7145], ["O", 0.873, 0.572, 0.838], ["Sc", 0.1514, 0.1648, 0.6628], ["O", 0.5366, 0.0106, 0.9615], ["Sc", 0.0826, 0.0444, 0.8746], ["O", 0.4977, 0.8405, 0.6934], ["Sc", 0.7314, 0.8408, 0.8818], ["O", 0.7015, 0.0036, 0.8674], ["O", 0.7046, 0.6215, 0.7819], ["Ta", 0.3029, 0.9901, 0.8181], ["Sc", 0.0785, 0.6338, 0.8182], ["O", 0.0334, 0.0204, 0.9619], ["Sc", 0.2911, 0.712, 0.7147], ["O", 0.7606, 0.5191, 0.7351], ["Sc", 0.3721, 0.6289, 0.7762], ["O", 0.6664, 0.6662, 0.6899], ["O", 0.2008, 0.5608, 0.8017], ["Sc", 0.7491, 0.3727, 0.8468], ["O", 0.6691, 0.7789, 0.8422], ["O", 0.6695, 0.8514, 0.6452], ["O", 0.8491, 0.6539, 0.9604], ["O", 0.1286, 0.72, 0.8587], ["Sc", 0.2671, 0.414, 0.7248], ["O", 0.6539, 0.8332, 0.9624], ["O", 0.4336, 0.7864, 0.7467], ["O", 0.2355, 0.8608, 0.7192], ["Ta", 0.0054, 0.653, 0.6651], ["Sc", 0.0545, 0.4161, 0.7745], ["O", 0.5514, 0.3711, 0.694], ["Sc", 0.5011, 0.6676, 0.9346], ["O", 0.3191, 0.1779, 0.6404], ["O", 0.2403, 0.1147, 0.8013], ["O", 0.5093, 0.5084, 0.9595], ["O", 0.1645, 0.3268, 0.6387], ["O", 0.8761, 0.299, 0.8484], ["Sc", 0.6416, 0.6062, 0.7387], ["O", 0.1011, 0.9956, 0.7497], ["O", 0.338, 0.18, 0.9609], ["Ta", 0.0938, 0.1154, 0.7809], ["O", 0.6346, 0.2685, 0.881], ["Sc", 0.6953, 0.5386, 0.9313], ["O", 0.9157, 0.8597, 0.8711], ["O", 0.5117, 0.3576, 0.914], ["O", 0.0312, 0.5126, 0.9602], ["O", 0.8213, 0.4944, 0.6828], ["Ta", 0.6138, 0.8977, 0.7291], ["Sc", 0.4952, 0.6833, 0.6659], ["Ta", 0.661, 0.1608, 0.7842], ["O", 0.1625, 0.8381, 0.9622], ["O", 0.7011, 0.8106, 0.7466], ["O", 0.39, 0.0507, 0.9131], ["Sc", 0.6579, 0.0366, 0.6653], ["O", 0.9918, 0.9963, 0.6417], ["Sc", 0.2047, 0.003, 0.9383], ["O", 0.9643, 0.5341, 0.7827], ["Ta", 0.6647, 0.988, 0.9392], ["O", 0.233, 0.0164, 0.8558], ["O", 0.1591, 0.1509, 0.9149], ["Ta", 0.137, 0.9516, 0.7129], ["Ta", 0.5649, 0.2159, 0.918], ["O", 0.1616, 0.3212, 0.9611], ["O", 0.5267, 0.7638, 0.7994], ["O", 0.5244, 0.5321, 0.6422], ["Sc", 0.2714, 0.8771, 0.8811], ["O", 0.831, 0.6591, 0.6433], ["O", 0.8528, 0.0214, 0.9149], ["Sc", 0.9485, 0.6981, 0.8729], ["O", 0.8631, 0.2564, 0.7855], ["O", 0.8617, 0.5731, 0.9069], ["Sc", 0.1646, 0.4763, 0.6634], ["O", 0.3217, 0.6326, 0.9607], ["O", 0.815, 0.1598, 0.6428], ["Sc", 0.8506, 0.1826, 0.8833], ["O", 0.851, 0.1312, 0.9632], ["O", 0.1044, 0.8554, 0.9069], ["O", 0.1674, 0.6403, 0.9126], ["O", 0.6655, 0.0552, 0.75], ["O", 0.3246, 0.4939, 0.9169], ["O", 0.0946, 0.2357, 0.7473], ["O", 0.9882, 0.7942, 0.6907], ["Sc", 0.718, 0.7897, 0.7998], ["O", 0.1295, 0.7957, 0.641], ["O", 0.6602, 0.2835, 0.753], ["O", 0.0106, 0.0322, 0.6964]]}, "definitions": "The barrier for holes is the channel's valence edge less the insulator's, and that for electrons is the insulator's conduction edge less the channel's. By our own rule, the glass's valence edge passes over one filled level for every 20 anions, which in oxides usually puts it 0.2 to 0.7 eV under the highest, and with nitrogen can put it further. Its conduction edge passes over up to as many empty levels that are spread over fewer than ten atoms.", "run_times": ["r²SCAN and HSE06 on the channel's crystal (4 atoms): 11 s on 16 vCPUs (Intel Xeon).", "melt, quench and vibrations of the glass with PET-MAD, 6 runs (101 atoms): 3,150 to 4,320 s each on 4 vCPUs (AMD EPYC).", "r²SCAN relaxation of the glass in the DFT code, 6 runs (101 atoms): 267 to 1,305 s each on 16 vCPUs (AMD EPYC, Intel Xeon).", "levels of the glass in the DFT code, once with HSE06 and twice with dielectric-dependent PBE0, 6 runs (101 atoms): 251 to 356 s each on 16 vCPUs (AMD EPYC).", "melt and quench of the insulator on the channel with PET-MAD, 10 runs (289 atoms): 816 to 2,379 s each on 16 vCPUs (AMD EPYC, Intel Xeon).", "r²SCAN relaxation of the stack in the DFT code, 10 runs (379 atoms): 328 to 994 s each on 16 vCPUs (AMD EPYC, Intel Xeon)."]}